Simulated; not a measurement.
{"material": "amorphous SiO₂/largely crystalline HfO₂ with an oxide layer of 75% Pr and 25% Sc", "family": "dipole layers between amorphous silica and largely crystalline hafnia", "design": {"dopant": "Pr", "codopant": "Sc", "share": 25}, "added_cations_1e14_per_cm2": {"Pr": 5.44, "Sc": 1.81}, "method": "Learned potentials made this structure. NEP89 quenched the two films, and PET-MAD relaxed them, and then, with every mass set to 25 u, melted the middle of the stack at 5000 K, held it at 3200 K for 4.5 ps, cooled it to 1400 K in 9 ps and then to 100 K, and relaxed it. r²SCAN in our DFT code at 500 eV (PAW, Γ point, dipole correction) then relaxed it for up to 12 steps, towards 0.12 eV/Å. Atoms tagged 0 stayed where the potentials put them, and those tagged 2 moved as one body. The undoped stacks' and crystalline oxides' values were calculated beforehand in our DFT code, with the same PAW files. A threshold shift is the vacuum step of a blank, which is the same stack with a layer of HfO₂, less this stack's. The learned potential is poor for open 4f shells, so it melted La in place of Pr, and only the DFT relaxation tells the two apart. There Pr is trivalent, with its 4f electrons held in the core, so their levels are left out of the gap.", "check_against_measurements": "This method missed its check: for six elements, differences between mean shifts were 0.32 V off, where 0.25 was allowed and predicting no change gives 0.44. That supports a large change's direction, and not its size. The other quantities are unchecked. No measured shift was compared for Pr. Measured with Sc alone, in other stacks: −0.05 V for a whole film of its oxide, with fixed charge taken out (Adachi et al., ECS Transactions 11(4), 157, 2007).", "limits": "There is no silicon channel, gate metal or fixed charge, and the layer was put at the interface by hand. The potentials have no explicit long-range electrostatics. PET-MAD's energies favour large dipoles more than r²SCAN's do, so it probably exaggerates differences between layers. The slab's free faces can set its gap. The melt's height is fixed by an assumed volume for each oxide, which the added thickness mostly repeats.", "note": "This is one small glass. Its step scatters from glass to glass by 0.6 to 1.2 V, depending on the layer, so only the mean of many is a prediction. A state's shares are as our DFT code divides it among the atoms, and another division would give other shares.", "caution": "Some of these results are doubtful; see the notes after them.", "zero_of_the_shifts": "The blank only adds HfO₂ to HfO₂, which should shift nothing, yet its vacuum step lies 0.26 ± 0.05 V from that of the stack with no layer, for an unknown cause. So the zero of these shifts is unsure by about that much, and those from the blank were mostly more negative than the measured ones.", "threshold_shift_of_all_cells_V": {"mean": -0.651, "standard_error": 0.072, "cells": 128, "mean_from_the_stack_with_no_layer": -0.387}, "r2SCAN": {"vacuum_step_hafnia_less_silica_eV": -1.38, "slab_gap_eV": 4.244, "highest_filled_state_shares": {"Si": 0.01, "O": 0.95, "Hf": 0.03, "Sc": 0.0, "Pr": 0.01}, "lowest_empty_state_shares": {"Si": 0.0, "O": 0.39, "Hf": 0.61, "Sc": 0.0, "Pr": 0.0}, "threshold_shift_V": -0.532, "largest_force_left_eV_per_angstrom": 0.118, "dopants": {"Pr": {"effective_coordination_number": 6.14, "oxygen_bond_angstrom": 2.444, "share_of_its_oxygens_on_Si": 0.67, "share_of_its_oxygens_on_Hf": 0.52}, "Sc": {"effective_coordination_number": 5.92, "oxygen_bond_angstrom": 2.136, "share_of_its_oxygens_on_Si": 0.31, "share_of_its_oxygens_on_Hf": 0.77}}, "Si_O_Si_bridges": 39, "oxygens_on_one_Si": 19, "O_O_bonds": 0}, "structure_from_the_learned_potentials": {"cell_angstrom": [10.5, 10.5, 29.0], "elements": "Si Si O O O O Si Si O Si Si Si O O Si O O O O O Si Si Si O Si Si O O Si Si O Si O O O O O Si Si O O O O O O O O O O O Si O Si O O O Si O O O Si O O O O O O O O Si Si O O O O O O O O Hf Hf O Hf Hf O O Hf O O Hf Hf O O O Hf O O O O O O O Hf O O Hf Hf Hf Hf O O Hf Hf O O O Hf Hf O O O O O O Hf O O Hf Hf O O O O Hf O O Hf O O O Hf O Hf O O O Sc Pr Pr Pr Pr Sc O O Pr O O O Pr O O O O O", "tags": "01010001011101111101010101100000111011110001101110110101101000011001101012222211222222211221121212121111111222211221222111212212121221111122111111111111111111111111", "positions_angstrom": [[0.085, 1.847, 6.227], [1.334, 8.442, 9.363], [5.733, 1.923, 8.89], [0.946, 4.562, 11.731], [9.48, 2.924, 5.596], [9.494, 8.159, 6.167], [8.336, 3.964, 6.223], [2.419, 10.397, 11.686], [6.788, 7.422, 5.937], [5.6, 5.065, 12.801], [6.86, 0.869, 9.488], [1.651, 2.349, 15.382], [6.843, 3.628, 5.648], [1.143, 9.406, 15.284], [5.36, 10.322, 12.005], [4.213, 4.608, 13.496], [5.525, 0.023, 13.58], [9.824, 8.182, 12.796], [8.656, 5.58, 6.118], [5.28, 8.621, 12.011], [0.212, 9.227, 6.518], [9.91, 4.485, 11.375], [4.4, 2.756, 8.495], [9.238, 6.035, 11.441], [8.275, 7.118, 6.599], [7.749, 8.404, 9.382], [2.023, 9.528, 10.364], [4.267, 8.167, 5.156], [3.259, 9.254, 5.906], [3.869, 7.798, 8.274], [1.657, 8.867, 5.795], [5.261, 3.991, 5.909], [6.144, 8.982, 16.662], [5.094, 5.922, 11.459], [1.475, 1.158, 11.903], [4.216, 2.88, 5.284], [3.965, 0.43, 11.425], [7.653, 8.342, 16.378], [5.449, 7.404, 10.912], [3.656, 3.233, 9.824], [1.594, 2.156, 5.678], [10.28, 0.24, 6.031], [2.362, 7.375, 8.702], [4.619, 7.936, 9.664], [5.513, 0.778, 17.864], [8.092, 7.309, 8.219], [8.328, 1.553, 9.31], [9.082, 3.792, 12.64], [7.907, 1.664, 13.99], [3.715, 9.208, 7.476], [7.829, 3.222, 13.55], [8.998, 8.726, 10.355], [5.203, 6.975, 5.835], [5.285, 3.026, 16.463], [8.313, 3.641, 7.803], [6.511, 0.48, 11.059], [9.782, 7.618, 11.285], [0.012, 2.103, 7.829], [0.594, 7.436, 10.387], [4.516, 6.73, 7.275], [3.172, 1.799, 5.955], [5.078, 5.465, 5.209], [3.427, 1.845, 7.566], [6.951, 7.436, 10.416], [9.732, 3.666, 9.975], [3.462, 0.288, 5.399], [4.916, 3.97, 7.521], [2.329, 2.756, 16.804], [7.043, 9.801, 8.876], [9.313, 2.744, 8.697], [2.52, 10.058, 14.701], [0.502, 9.185, 8.137], [0.473, 9.585, 20.086], [4.333, 4.331, 22.032], [1.857, 2.575, 23.789], [4.666, 6.08, 23.843], [9.916, 2.573, 23.844], [1.857, 6.078, 23.79], [7.642, 8.523, 14.664], [3.051, 5.134, 15.184], [3.223, 9.577, 22.316], [7.106, 9.579, 23.788], [5.811, 7.826, 23.418], [0.559, 4.323, 23.419], [4.333, 0.828, 22.032], [1.806, 7.828, 21.831], [0.558, 7.824, 23.418], [10.257, 6.407, 16.027], [8.262, 9.587, 20.186], [0.562, 0.824, 23.419], [8.474, 9.576, 22.316], [3.424, 4.259, 18.629], [2.636, 6.944, 14.645], [9.586, 0.825, 22.031], [4.118, 2.418, 18.111], [7.056, 7.824, 21.831], [7.661, 6.622, 16.295], [1.857, 9.576, 23.789], [2.296, 5.78, 16.931], [7.107, 6.079, 23.791], [8.102, 7.987, 18.157], [3.079, 9.489, 20.142], [7.104, 4.258, 19.675], [8.174, 4.399, 17.854], [5.737, 2.694, 19.497], [1.726, 8.02, 19.707], [1.751, 4.175, 19.738], [3.222, 6.08, 22.316], [5.808, 0.826, 23.419], [4.665, 9.577, 23.843], [7.104, 2.576, 23.788], [4.418, 9.547, 18.336], [9.547, 9.656, 18.525], [9.916, 6.074, 23.841], [1.806, 4.327, 21.833], [5.136, 7.601, 18.944], [8.472, 2.574, 22.317], [8.473, 6.075, 22.316], [4.663, 2.58, 23.844], [0.219, 7.776, 18.277], [3.004, 2.431, 20.185], [1.826, 3.679, 14.436], [9.583, 4.322, 22.032], [0.11, 1.837, 15.469], [3.223, 2.579, 22.316], [7.056, 0.826, 21.832], [8.226, 0.791, 18.138], [5.808, 4.328, 23.42], [9.37, 6.19, 17.804], [7.053, 4.328, 21.833], [8.012, 6.134, 20.114], [1.806, 0.829, 21.831], [9.584, 7.826, 22.029], [6.895, 7.983, 19.794], [6.489, 3.688, 12.652], [2.68, 6.185, 20.062], [6.885, 0.987, 19.607], [6.428, 6.185, 13.611], [4.334, 7.829, 22.03], [9.916, 9.574, 23.843], [1.639, 0.799, 19.682], [0.189, 4.961, 18.7], [3.984, 6.115, 18.12], [4.786, 5.927, 16.137], [5.816, 5.176, 18.429], [3.095, 0.64, 18.261], [6.494, 4.774, 16.501], [9.61, 10.231, 14.303], [8.782, 6.337, 14.113], [2.68, 3.176, 11.866], [9.835, 2.561, 17.697], [1.474, 7.537, 16.307], [0.561, 2.531, 19.663], [2.867, 8.085, 17.925], [6.111, 0.958, 15.603], [3.78, 9.635, 15.635], [2.594, 9.553, 13.114], [0.401, 0.515, 18.037], [5.097, 8.01, 14.536], [5.777, 9.766, 19.85], [9.008, 9.372, 16.441], [8.22, 2.6, 20.172], [2.548, 1.186, 14.634], [7.785, 4.117, 14.924]]}, "structure_after_r2SCAN": {"cell_angstrom": [10.5, 10.5, 29.0], "elements": "Si Si O O O O Si Si O Si Si Si O O Si O O O O O Si Si Si O Si Si O O Si Si O Si O O O O O Si Si O O O O O O O O O O O Si O Si O O O Si O O O Si O O O O O O O O Si Si O O O O O O O O Hf Hf O Hf Hf O O Hf O O Hf Hf O O O Hf O O O O O O O Hf O O Hf Hf Hf Hf O O Hf Hf O O O Hf Hf O O O O O O Hf O O Hf Hf O O O O Hf O O Hf O O O Hf O Hf O O O Sc Pr Pr Pr Pr Sc O O Pr O O O Pr O O O O O", "tags": "01010001011101111101010101100000111011110001101110110101101000011001101012222211222222211221121212121111111222211221222111212212121221111122111111111111111111111111", "positions_angstrom": [[0.085, 1.847, 6.227], [1.376, 8.489, 9.342], [5.733, 1.923, 8.89], [0.941, 4.766, 11.539], [9.48, 2.924, 5.596], [9.494, 8.159, 6.167], [8.336, 3.964, 6.223], [2.408, 10.486, 11.595], [6.788, 7.422, 5.937], [5.437, 5.131, 12.638], [6.872, 0.896, 9.448], [1.366, 2.581, 15.084], [6.843, 3.628, 5.648], [0.92, 9.664, 14.987], [5.294, 10.505, 11.943], [4.007, 4.606, 13.169], [5.39, 0.236, 13.514], [9.753, 8.302, 12.668], [8.656, 5.58, 6.118], [5.183, 8.8, 11.93], [0.212, 9.227, 6.518], [9.906, 4.647, 11.236], [4.4, 2.756, 8.495], [9.196, 6.174, 11.251], [8.275, 7.118, 6.599], [7.783, 8.489, 9.315], [2.122, 9.594, 10.271], [4.267, 8.167, 5.156], [3.259, 9.254, 5.906], [3.869, 7.798, 8.274], [1.657, 8.867, 5.795], [5.261, 3.991, 5.909], [5.964, 9.36, 16.16], [5.097, 6.1, 11.343], [1.33, 1.136, 11.819], [4.216, 2.88, 5.284], [3.916, 0.631, 11.332], [7.423, 8.627, 15.899], [5.471, 7.585, 10.862], [3.658, 3.284, 9.793], [1.594, 2.156, 5.678], [10.28, 0.24, 6.031], [2.362, 7.375, 8.702], [4.695, 8.079, 9.581], [5.147, 1.098, 17.452], [8.092, 7.309, 8.219], [8.347, 1.57, 9.335], [9.05, 4.01, 12.5], [7.849, 1.785, 13.589], [3.715, 9.208, 7.476], [7.774, 3.368, 13.305], [9.088, 8.839, 10.189], [5.203, 6.975, 5.835], [4.997, 3.344, 16.036], [8.313, 3.641, 7.803], [6.513, 0.516, 11.013], [9.794, 7.731, 11.173], [0.012, 2.103, 7.829], [0.677, 7.533, 10.424], [4.516, 6.73, 7.275], [3.172, 1.799, 5.955], [5.078, 5.465, 5.209], [3.427, 1.845, 7.566], [7.004, 7.662, 10.479], [9.742, 3.716, 9.916], [3.462, 0.288, 5.399], [4.916, 3.97, 7.521], [1.864, 3.099, 16.546], [7.065, 9.862, 8.783], [9.313, 2.744, 8.697], [2.348, 10.292, 14.572], [0.502, 9.185, 8.137], [0.13, 9.928, 19.591], [4.0, 4.674, 21.51], [1.524, 2.918, 23.268], [4.333, 6.423, 23.322], [9.583, 2.916, 23.322], [1.524, 6.421, 23.269], [7.417, 8.64, 14.196], [2.775, 5.391, 14.775], [2.89, 9.92, 21.795], [6.773, 9.922, 23.266], [5.478, 8.169, 22.896], [0.226, 4.666, 22.898], [4.0, 1.171, 21.511], [1.472, 8.171, 21.309], [0.225, 8.167, 22.896], [9.916, 6.631, 15.653], [7.929, 9.987, 19.658], [0.229, 1.166, 22.898], [8.141, 9.919, 21.795], [3.195, 4.579, 18.206], [2.329, 7.155, 14.208], [9.253, 1.168, 21.51], [3.796, 2.726, 17.649], [6.723, 8.167, 21.309], [7.377, 6.902, 15.95], [1.524, 9.919, 23.268], [1.975, 5.996, 16.503], [6.774, 6.422, 23.269], [7.784, 8.377, 17.68], [2.733, 9.811, 19.632], [6.777, 4.574, 19.176], [7.843, 4.683, 17.407], [5.42, 3.026, 19.028], [1.369, 8.344, 19.22], [1.45, 4.501, 19.213], [2.889, 6.423, 21.795], [5.475, 1.169, 22.897], [4.332, 9.92, 23.322], [6.77, 2.919, 23.267], [4.017, 9.864, 17.803], [9.232, 10.004, 18.022], [9.583, 6.417, 23.32], [1.473, 4.67, 21.312], [4.813, 7.963, 18.399], [8.14, 2.917, 21.796], [8.14, 6.418, 21.795], [4.33, 2.923, 23.323], [-0.156, 8.095, 17.833], [2.686, 2.744, 19.676], [1.613, 3.85, 14.09], [9.25, 4.665, 21.511], [-0.167, 2.078, 15.052], [2.89, 2.922, 21.795], [6.722, 1.169, 21.311], [7.822, 1.18, 17.495], [5.475, 4.671, 22.898], [8.972, 6.503, 17.46], [6.72, 4.671, 21.312], [7.751, 6.482, 19.574], [1.473, 1.172, 21.31], [9.251, 8.168, 21.508], [6.544, 8.364, 19.274], [6.443, 3.856, 12.412], [2.357, 6.512, 19.585], [6.554, 1.312, 19.094], [6.115, 6.148, 13.691], [4.001, 8.172, 21.508], [9.583, 9.917, 23.322], [1.292, 1.141, 19.176], [-0.143, 5.285, 18.25], [3.665, 6.431, 17.681], [4.443, 6.25, 15.738], [5.53, 5.553, 17.97], [2.729, 0.953, 17.755], [6.183, 5.094, 16.007], [9.465, 10.458, 13.855], [8.508, 6.515, 13.81], [2.52, 3.21, 11.736], [9.536, 2.958, 17.228], [1.119, 7.729, 15.885], [0.243, 2.876, 19.203], [2.479, 8.329, 17.48], [6.206, 1.298, 15.418], [3.519, 9.8, 15.572], [2.672, 9.706, 13.045], [0.04, 0.879, 17.564], [4.849, 8.29, 14.288], [5.444, 10.092, 19.349], [8.74, 9.688, 15.941], [7.908, 2.905, 19.658], [2.379, 1.414, 14.503], [7.68, 4.152, 14.735]]}, "notes_on_the_results": {"known_limit": "Where our DFT code holds a lanthanide's 4f shell in the core, it uses pslibrary's PAW files with an added f projector. That projector was set by agreement with VASP, so a repeat in VASP isn't wholly independent. "}, "run_times": ["melt and quench of 2 cells with the learned potential PET-MAD, 64 runs (164 atoms): 2,229 to 6,141 s each on 4 vCPUs (AMD EPYC, Intel Xeon).", "r²SCAN relaxation in our DFT code, 128 runs (164 atoms): 141 to 1,591 s each on 16 vCPUs (AMD EPYC, Intel Xeon).", "HSE06 single point in our DFT code, 4 runs (164 atoms): 401 to 1,098 s each on 16 vCPUs (AMD EPYC, Intel Xeon)."]}